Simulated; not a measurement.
{"formula": "Hf3Ti2Ga3", "space_group": "P6_3/mcm", "property": "magnetic ground state among collinear orders", "method": {"name": "r²SCAN", "program": "dft", "known_error": "On metals with no moment on V to Ni or in an f shell in our tests, it told rightly whether a magnet has a net moment or is an antiferromagnet in 4 of 7, gave moments to 7 of 18 that have no magnetic order, and made weak magnets' moments several times too large. Its competing phases and elements may have used any of our builds. Put on one zero, their energies agreed within 0.13 meV per atom in nine of ten, but about one magnetic run in fifty ended in another state."}, "notes": ["The moments are spins alone, and a site's is that within a sphere whose radius is about 0.4 of its atom's shortest bond.", "The values with spin–orbit coupling rest on a further run, with no atom moved and the spins started along c. All the others leave it out.", "r²SCAN can give a metal moments that are too large, or that the real one lacks, and can choose the wrong order."], "caution": "Some of these results are doubtful; see the notes after them.", "structure": {"cell": {"a": 7.838, "c": 5.448}, "sites": [["Hf", "6g", 0.2425, 0, 0.25], ["Ti", "4d", "1/3", "2/3", 0], ["Ga", "6g", 0.6005, 0, 0.25]], "relaxed_in": "r²SCAN", "starting_structure": "a calculated one from the Materials Project"}, "values": {"magnetic_order": "ferromagnetic", "kind_of_order_is_decided_in_this_method": false, "net_moment_μB_per_formula_unit": 1.66, "magnetisation_T": 0.13, "site_moments_μB": {"Hf": 0.04, "Ti": 0.56}, "spin_polarisation_at_fermi_level_percent": -32, "with_spin_orbit": {"sizes_of_spin_moments_μB": {"Ti": 0.56}, "net_spin_moment_μB_per_formula_unit": 1.63}, "without_it_on_the_same_k_points": {"sizes_of_spin_moments_μB": {"Ti": 0.56}, "net_spin_moment_μB_per_formula_unit": 1.64}, "list_of_orders": [{"order": "parallel spins", "energy_meV_per_magnetic_atom": 0}, {"order": "spins opposed in none of the Ti–Ti pairs at 2.72 Å and 1/3 at 4.53 Å", "energy_meV_per_magnetic_atom": 2.4}, {"order": "spins opposed in none of the Ti–Ti pairs at 2.72 Å and 2/3 at 4.53 Å", "energy_meV_per_magnetic_atom": 5.2}, {"order": "spins opposed in none of the Ti–Ti pairs at 2.72 Å and all at 4.53 Å", "energy_meV_per_magnetic_atom": 7.1}]}, "ground_state": {"method": "r²SCAN", "program": "dft", "energy_above_hull_meV_per_atom": 0}, "notes_on_the_results": {"notes": ["By their coarse meshes of k-points, the list's energies can be several meV off.", "The polarisation is averaged over about 0.1 eV, and is negative since it favours the minority spin.", "The magnetic order is undecided, since the lowest states are too close to rank with confidence. One of them has opposed spins and no net moment, and the values are for another.", "This is the lowest state found from 14 collinear starts. The list's distances and energies, per Ti, are from rougher runs with fewer k-points, on the structure relaxed from parallel spins. With the two compared states relaxed and with the full k-points, the best other state lies 1.6 meV per Ti higher. The list leaves out further states, from +28 up."]}}